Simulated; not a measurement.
{"formula": "CaMg2S3", "space_group": "P-3m1", "property": "electronic permittivity and Born charges", "method": {"name": "HSE06 perturbation theory, with the ions held, on the structure from r²SCAN", "program": "dft", "known_error": "In our tests of HSE06 on 19 crystals without moments, the electronic permittivity was typically 2% from the measured one, and at worst 35% too low."}, "notes": ["The indices and the reflectance, at normal incidence, hold well below the gap and above the vibrations, and the polarisability is by Clausius and Mossotti's relation. A single permittivity is a mean over directions, and the single index and the reflectance follow from the mean electronic permittivity. The principal indices are listed lowest first, and the birefringence is their spread.", "Tensors have x along a and y in the plane of a and b, and a Born tensor is that of the atom at its site's listed position, with a row for each direction of the field. An element's sites are numbered in the structure's order.", "The structure's stability wasn't tested in HSE06.", "The remaining notes are on the crystal's structure and ground state.", "The gap in r²SCAN is typically 20 to 30% too narrow, by our tests."], "caution": "Some of these results are doubtful; see the notes after them.", "structure": {"cell": {"a": 3.796, "c": 9.31}, "sites": [["Ca", "1a", 0, 0, 0], ["Mg", "2d", "1/3", "2/3", 0.3408], ["S", "1b", 0, 0, 0.5], ["S", "2d", "1/3", "2/3", 0.815]], "relaxed_in": "r²SCAN", "starting_structure": "a calculated one from the Open Quantum Materials Database"}, "values": {"electronic_permittivity": 4.84, "refractive_index": 2.2, "principal_refractive_indices": [2.197, 2.197, 2.203], "birefringence": 0.006, "reflectance_below_the_gap": 0.14, "electronic_polarisability_Å3_per_formula_unit": 15.6, "electronic_permittivity_tensor": [[4.83, 0, 0], [0, 4.83, 0], [0, 0, 4.85]], "born_charges_e": [{"site": "Ca", "mean": 2.32, "tensor": [[2.24, 0, 0], [0, 2.24, 0], [0, 0, 2.47]]}, {"site": "Mg", "mean": 2.35, "tensor": [[2.39, 0, 0], [0, 2.39, 0], [0, 0, 2.28]]}, {"site": "S1", "mean": -2.37, "tensor": [[-2.42, 0, 0], [0, -2.42, 0], [0, 0, -2.27]]}, {"site": "S2", "mean": -2.33, "tensor": [[-2.3, 0, 0], [0, -2.3, 0], [0, 0, -2.38]]}]}, "ground_state": {"method": "r²SCAN", "program": "dft", "energy_above_hull_meV_per_atom": 28, "magnetic_order": "none"}, "notes_on_the_results": {"notes": ["Those differ slightly, which adds to the error of any difference between the runs, and can by itself fail a check.", "The field's first k-mesh was too coarse, so HSE06's response is from a finer one."]}, "run_times": {"this_property": ["HSE06 single point (6 atoms, 36 k-points): 7 s on 16 vCPUs (AMD EPYC).", "HSE06 DFPT permittivity and Born charges with their ground state (6 atoms, 36 k-points): 96 s on 16 vCPUs (AMD EPYC).", "HSE06 DFPT permittivity and Born charges with their ground state (6 atoms, 72 k-points, further k-points of its own for the field's response): 32 s on 16 vCPUs (AMD EPYC).", "Together these used 36 vCPU-minutes."]}}